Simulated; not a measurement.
{"formula": "Li5AlO4", "space_group": "Pbca", "property": "point defect", "of": {"defect": "interstitial Al"}, "method": {"name": "HSE06 supercell at one k-point, with the atoms held where r²SCAN left them after a search in PBEsol, and corrected for its size", "program": "VASP 6.6.1, with our DFT code for the band gap and the permittivities, and pydefect 0.10.1 for the correction"}, "notes": ["Charges from +3 to +1 were calculated, in a supercell of 80 atoms whose images lie 8.9 Å apart. There, at one mean-value k-point, away from Γ, VASP relaxed eight defect structures with PBEsol, and then, with r²SCAN, the best at each charge that the defect held. A relaxation stops, often at its first step in the second functional, once it is predicted to gain under 4 meV more in the first or 8 meV in the second, and that gain is counted. One that runs out of steps may have up to 50 meV left. The size correction (after Kumagai and Oba) uses a static permittivity of 6.5 to 7.0 by axis.", "The remaining notes are on the crystal's structure and ground state.", "The gap in r²SCAN is typically 20 to 30% too narrow, by our tests."], "caution": "Some of these results are doubtful; see the notes after them.", "structure": {"cell": {"a": 8.909, "b": 9.066, "c": 9.032}, "sites": [["Li", "8c", 0.0992, 0.1445, 0.1269], ["Li", "8c", 0.1026, 0.6589, 0.8816], ["Li", "8c", 0.1315, 0.621, 0.1466], ["Li", "8c", 0.1384, 0.1018, 0.3856], ["Li", "8c", 0.1669, 0.6196, 0.6058], ["Al", "8c", 0.1162, 0.123, 0.8559], ["O", "8c", 0.0005, 0.2425, 0.9632], ["O", "8c", 0.0061, 0.5104, 0.7474], ["O", "8c", 0.2321, 0.243, 0.7519], ["O", "8c", 0.2387, 0.038, 0.9855]], "relaxed_in": "r²SCAN", "starting_structure": "a calculated one from the Materials Project"}, "values": {"host_band_gap_eV": 6.63, "stable_charges": null, "transition_levels": [{"charges": "+3/+1", "above_valence_band_eV": 4.3, "below_conduction_band_eV": 2.32}, {"charges": "+1/0", "above_valence_band_eV": null, "below_conduction_band_eV": null}]}, "ground_state": {"method": "r²SCAN", "program": "our DFT code", "energy_above_hull_meV_per_atom": 0, "magnetic_order": "none"}, "notes_on_the_results": {"notes": ["VASP then ran HSE06 on three of the defect's structures and on the perfect cell, with the atoms held. Those are the states that were stable in r²SCAN or might become so, and the hybrid hasn't tested any other charge. The valence-band top is the perfect cell's highest level, moved by r²SCAN's step from its k-point to the true top, and the gap of 6.6 eV is HSE06's by our DFT code.", "The study in r²SCAN has these doubts. No charge more negative than +1 was calculated. The defect may rearrange again to take more carriers, so which of those are stable isn't known. The hybrid ran only on its structures, so a level beside a charge of 0 isn't settled here either.", "As the Fermi level rises through the gap, the defect's charge seems to go from +3 to +1, then 0. (+3/+1) lies 4.30 eV above the valence-band top and 2.32 eV below the conduction-band bottom. It takes more than one electron at once (negative U), and there the charge +2 lies 0.20 eV higher. (+1/0) isn't settled: at a charge of 0, its electron might trap itself in so polar a crystal, and no distortion that would trap it was calculated. It isn't known whether the defect can turn negative.", "Counting from the valence-band top, the study from r²SCAN's energies, in the same gap, has (+3/+1) at 4.36 eV; (+1/0) not settled. Not all of that study's levels are settled.", "At a charge of +3, it has 4 O at 1.74 to 1.80 Å, and 2 Li atoms have moved 0.8 to 0.9 Å away from it. At a charge of +1, it has 3 O at 1.83 to 2.06 Å, and one Li atom has moved 2.0 Å away from it.", "Only its likeliest places were calculated, so a lower one may have been missed. At a charge of +1 it has pushed one Li so far that it may have taken that atom's site, and left that atom as the interstitial. The two may then cost less apart. Only the nearest neighbours are listed, so longer bonds may be left out.", "HSE06 often makes so wide a gap too narrow, by a few tenths of an eV or, in the widest, by over 2 eV, so levels may lie further from one edge or both than is given, and one just inside the true gap may be missed."], "on_the_method": {"known_error": "This sort of defect wasn't checked systematically, but donors' levels deeper than 0.1 eV were 0.3 eV from measured ones on average, and anion vacancies' 0.5 eV."}}, "run_times": {"this_property": ["Our DFT code, r²SCAN single point (80 atoms, 3×3×3 k-mesh): 9 s on 16 vCPUs (AMD EPYC).", "Our DFT code, HSE06 single point (80 atoms, 8 k-points): 1.8 min on 32 vCPUs (AMD EPYC).", "Our DFT code, r²SCAN single point with band energies (80 atoms, 36 k-points, bands at 4 k-points): 13 s on 16 vCPUs (AMD EPYC).", "Our DFT code, r²SCAN DFPT Γ-point phonons, permittivity and Born charges with their ground state (80 atoms, 3×3×3 k-mesh, further k-points of its own for the field's response): 3.8 min on 16 vCPUs (AMD EPYC).", "pydefect, finite-size charge corrections, 14 runs: 2 to 4 s each on 4 vCPUs, summing to 34 s.", "Its runs, timed or not, include those on the perfect crystal, and the semilocal search for the defect's structures."]}}